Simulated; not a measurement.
{"formula": "Sc3PdAl12", "space_group": "P4/mmm", "property": "relaxed structure and formation energy", "method": {"name": "r²SCAN", "program": "dft", "known_error": "On alloys and other crystals with few anions or none in our tests, it missed measured formation enthalpies by 0.05 eV per atom and volumes by 1.5% on average. Its competing phases and elements may have used any of our builds. Put on one zero, their energies agreed within 0.13 meV per atom in nine of ten, but about one magnetic run in fifty ended in another state."}, "notes": ["A learned potential took the relaxation's first steps, and DFT finished it. No distortion of lower symmetry was looked for, except any that an order of spins or orbitals brings, so the crystal may be unstable against one.", "The hull is built from a list of measured and predicted phases of these elements, in the same method. Most of those were relaxed by a learned potential and then loosely by DFT, which in a few left the potential's cell as it was.", "In our tests the cohesive energies of 22 transition metals missed by 0.4 eV per atom on average, and a compound carries its elements' errors in proportion.", "The states at the Fermi level are averaged over about 0.1 eV.", "A label such as Sc1 counts that element's sites, in the structure's order.", "The formation energy is relative to hcp Sc (ferromagnetic in r²SCAN, unlike the real metal; the moments lower that metal by about 40 meV per Sc atom), fcc Pd (ferromagnetic in r²SCAN, unlike the real metal; the moments lower that metal by about 10 meV per Pd atom) and fcc Al.", "Our list of phases has no other structure of this formula, so none was compared."], "values": {"formation_energy_eV_per_atom": -0.44, "energy_above_hull_meV_per_atom": 50, "cohesive_energy_eV_per_atom": 4.15, "band_gap_eV": 0.0, "states_at_fermi_level_per_eV_per_atom": 0.28, "unenhanced_sommerfeld_coefficient_mJ_per_K2_per_mol_of_atoms": 0.65, "density_g_per_cm3": 3.54, "volume_Å3_per_atom": 16.59, "magnetic_order": "none", "dimensions_of_bonding": 3, "is_polar": false, "nearest_neighbours_Å": {"Al–Al": 2.75, "Pd–Al": 2.75, "Sc–Al": 2.87}, "neighbours": {"Sc1 and Sc2": "12 Al at 2.87 to 2.93 Å [cuboctahedron]", "Pd": "12 Al (8 at 2.75 and 4 at 2.87 Å) [cuboctahedron]", "Al1, Al3 and Al4": "4 Sc at 2.87 to 2.89 Å and 8 Al at 2.87 to 2.91 Å [cuboctahedron]", "Al2": "8 Al at 2.75 Å and 4 Pd at 2.87 Å [cuboctahedron]", "Al5": "2 Pd at 2.75 Å, 8 Al (2 at 2.75, 4 at 2.87 and 2 at 2.91 Å) and 2 Sc at 2.93 Å [cuboctahedron]"}, "shortest_distances_of_other_pairs_Å": {"Sc–Pd": 3.98}, "lowest_mixture_of_other_formulas": [{"formula": "ScAl3", "space_group": "Pm-3m", "share_of_atoms": 0.639, "formation_energy_eV_per_atom": -0.481, "structure_is_from": "the Materials Project"}, {"formula": "Sc4Pd9Al24", "space_group": "P-1", "share_of_atoms": 0.257, "formation_energy_eV_per_atom": -0.713, "structure_is_by_analogy": true}, {"formula": "Al", "share_of_atoms": 0.104}], "energy_above_that_mixture_meV_per_atom": 50}, "structure": {"cell": {"a": 4.053, "c": 16.152}, "sites": [["Sc", "1a", 0, 0, 0], ["Sc", "2g", 0, 0, 0.2538], ["Pd", "1b", 0, 0, 0.5], ["Al", "1c", 0.5, 0.5, 0], ["Al", "1d", 0.5, 0.5, 0.5], ["Al", "2h", 0.5, 0.5, 0.2556], ["Al", "4i", 0, 0.5, 0.1273], ["Al", "4i", 0, 0.5, 0.3849]], "relaxed_in": "r²SCAN", "before_relaxation": {"source": "a calculated one from the Alexandria database", "space_group": "P4/mmm", "cell": {"a": 4.064, "c": 16.303}, "sites": [["Sc", "1a", 0, 0, 0], ["Sc", "2g", 0, 0, 0.2529], ["Pd", "1b", 0, 0, 0.5], ["Al", "1c", 0.5, 0.5, 0], ["Al", "1d", 0.5, 0.5, 0.5], ["Al", "2h", 0.5, 0.5, 0.2544], ["Al", "4i", 0, 0.5, 0.1271], ["Al", "4i", 0, 0.5, 0.3835]]}}, "notes_on_the_results": {"notes": ["No lower state came from starting with parallel or opposed spins."]}, "run_times": {"relaxation_and_ground_state": ["The learned potential PET-MAD, first guess at the structure, which DFT may not use (16 atoms): 13 s on 4 vCPUs (Intel Xeon).", "r²SCAN single point, 5 runs (16 atoms): from 9 s (144 k-points, light settings) to 15 s (144 k-points, spin-polarised, light settings) on 4 vCPUs (AMD EPYC), summing to 62 s.", "r²SCAN single point, 5 runs: from 12 s (16 atoms, 768 k-points) to 15 s (32 atoms, 72 k-points, spin-polarised, light settings) on 16 vCPUs (AMD EPYC), summing to 69 s.", "r²SCAN relaxation, 2 runs (16 atoms): 10 s (243 k-points, 5 steps) and 17 s (768 k-points, 4 steps) on 16 vCPUs (AMD EPYC).", "r²SCAN single point with band energies (16 atoms, 196 k-points, bands at 103 k-points): 7 s on 16 vCPUs (AMD EPYC).", "Together these used 32 vCPU-minutes."]}}